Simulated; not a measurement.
{"material": "Zr₃Cu₄Si₂ on H-terminated diamond(001)", "family": "contacts to diamond", "design": {"semiconductor": "diamond", "face": "(001)", "contact": "Zr3Cu4Si2", "termination": "H"}, "name": "Zr₃Cu₄Si₂ on H-terminated diamond(001)", "semiconductor": "diamond", "semiconductor_face": "(001)", "contact": "Zr3Cu4Si2", "contact_structure": "relaxed from COD 1539121", "contact_space_group": "P-62m", "spin": "none, so any magnetic order is left out", "terminating_element": "H", "segregated_element": null, "method": "Periodic cells of alternating semiconductor and contact, each with two interfaces and its own orientation of the contact, which takes the strain. The learned potential PET-MAD chose each cell's endings and arrangement. Our DFT code then relaxed all but the semiconductor's middle in r²SCAN (PAW, 480 eV). The shape in which the cell was searched couldn't hold the diamond's dimers in straight rows, so after its relaxation it was doubled, its dimers were aligned, and the potential and then r²SCAN relaxed it again, on the same k-points. A barrier joins r²SCAN's Fermi level to the bulk's HSE06 band edges through the electrostatic potential in that middle, with spin–orbit coupling in the valence edge. It and the interface energy are means of the cell's two interfaces. The interface energy is against the bulk semiconductor and the strained contact, whose strain energy is the learned potential's, at the chemical potentials given, which are in the middle of any range that is left free, and against the pure element for any added atoms. That with no reservoir has each cell at the potentials that favour it least, of those that the two crystals allow. A relaxation has settled once its forces are under 0.12 eV/Å and the next step promises under 0.03 eV, or once they are under 0.35 eV/Å and two steps have gained under 0.03 eV.", "check_against_measurements": {"summary": "This method failed its comparison with measurements on such contacts. Against published hole barriers of 38 contacts on bare or terminated diamond, it was 0.62 eV off (root mean square), and 0.31 eV too high on average. The difference between two contacts or terminations was 0.66 eV off, which ties with the 0.67 eV of predicting none. Compounds and interface energies are unchecked. That comparison came before terminated faces were made to keep their order, and a rerun of most of those cases was no better. The calculated gap is 5.30 eV, against a measured 5.47 (as quoted by Baumann and Nemanich, Journal of Applied Physics 83, 2072, 1998). So these values are this method's, and aren't known to be a real contact's.", "properties": {}}, "notes": ["with one cell, the barrier is that of the arrangement found, and another search could give a different one", "every interface is clean and at 0 K; the search lets the outer 3 to 4 Å of each crystal mix, which for a reactive metal can take up most or all of the contact, as that may be only 11 Å thick", "the search is short and can miss the lowest arrangement, and the barriers have no image lowering or band bending", "the k-mesh is shifted to leave out the zone's centre, so states at a band's very edge aren't sampled; a negative barrier means that the Fermi level lies in the band, and its size is rough", "VASP supplied the band edges' small steps from the k-mesh to the true extrema, and the spin–orbit shift", "each face has one terminating atom for each of its outer atoms, and the search favoured arrangements that keep that layer on it under the contact"], "caution": "Some of these results are doubtful; see the notes after them.", "electron_barrier_eV": 4.84, "hole_barrier_eV": 0.45, "hse06_band_gap_eV": 5.3, "interface_energy_J_per_m2": 1.87, "interface_energy_with_no_reservoir_J_per_m2": 2.58, "values_are": "means over the cells", "cells_without_a_result": 0, "barrier_standard_error_eV": 0.14, "barrier_standard_error_is": "from the 0.14 eV by which such a contact's cells usually scatter", "chemical_potentials_against_the_elements_eV": {"C": 0.0, "Zr": -0.57, "Cu": -0.42, "Si": -0.85}, "cells": [{"contact_face": "(10-10)", "contact_strains_percent": [6.7, -5.9], "area_angstrom2": 101.4, "formula": "C320H32Cu32Si24Zr32", "electron_barrier_eV": 4.84, "hole_barrier_eV": 0.45, "interface_energy_J_per_m2": 1.87, "k_mesh": [4, 2, 1], "largest_force_eV_per_angstrom": 0.276, "relaxation_settled": true, "thickest_mixed_layer_angstrom": 0.0, "contact_atoms": 88, "contact_atoms_over_3.6_angstrom_from_the_semiconductors": 88, "structure_from_the_learned_potential": {"lattice_angstrom": [[-5.035, 5.035, 0.0], [-5.035, -15.106, 0.0], [0.807, -4.408, 37.256]], "species": ["Cu", "Cu", "Si", "Si", "Zr", "Zr", "Zr", "Zr", "Si", "Si", "H", "H", "H", "H", "H", "H", "H", "H", "C", "C", "C", "C", "C", "C", "C", "C", "C", "C", "C", "C", "C", "C", "C", "C", "C", "C", "C", "C", "C", "C", "C", "C", "C", "C", "C", "C", "C", "C", "C", "C", "C", "C", "C", "C", "C", "C", "C", "C", "C", "C", "C", "C", "C", "C", "C", "C", "C", "C", "C", "C", "C", "C", "C", "C", "C", "C", "C", "C", "C", "C", "C", "C", "C", "C", "C", "C", "C", "C", "C", "C", "C", "C", "C", "C", "C", "C", "C", "C", "C", "C", "C", "C", "C", "C", "C", "C", "C", "C", "C", "C", "C", "C", "C", "C", "C", "C", "C", "C", "C", "C", "C", "C", "C", "C", "C", "C", "C", "C", "C", "C", "C", "C", "C", "C", "C", "C", "C", "C", "C", "C", "C", "C", "C", "C", "C", "C", "C", "C", "C", "C", "C", "C", "C", "C", "C", "C", "C", "C", "C", "C", "C", "C", "C", "C", "C", "C", "C", "C", "C", "C", "C", "C", "C", "C", "C", "C", "C", "C", "H", "H", "H", "H", "H", "H", "H", "H", "Si", "Si", "Zr", "Zr", "Zr", "Zr", "Si", "Si", "Cu", "Cu", "Zr", "Zr", "Cu", "Cu", "Cu", "Cu", "Cu", "Cu", "Si", "Si", "Zr", "Zr", "Zr", "Zr", "Si", "Si", "Cu", "Cu", "Zr", "Zr", "Cu", "Cu", "Cu", "Cu", "Cu", "Cu", "Si", "Si", "Zr", "Zr", "Zr", "Zr", "Si", "Si", "H", "H", "H", "H", "H", "H", "H", "H", "C", "C", "C", "C", "C", "C", "C", "C", "C", "C", "C", "C", "C", "C", "C", "C", "C", "C", "C", "C", "C", "C", "C", "C", "C", "C", "C", "C", "C", "C", "C", "C", "C", "C", "C", "C", "C", "C", "C", "C", "C", "C", "C", "C", "C", "C", "C", "C", "C", "C", "C", "C", "C", "C", "C", "C", "C", "C", "C", "C", "C", "C", "C", "C", "C", "C", "C", "C", "C", "C", "C", "C", "C", "C", "C", "C", "C", "C", "C", "C", "C", "C", "C", "C", "C", "C", "C", "C", "C", "C", "C", "C", "C", "C", "C", "C", "C", "C", "C", "C", "C", "C", "C", "C", "C", "C", "C", "C", "C", "C", "C", "C", "C", "C", "C", "C", "C", "C", "C", "C", "C", "C", "C", "C", "C", "C", "C", "C", "C", "C", "C", "C", "C", "C", "C", "C", "C", "C", "C", "C", "C", "C", "C", "C", "C", "C", "C", "C", "C", "C", "C", "C", "C", "C", "C", "C", "C", "C", "C", "C", "H", "H", "H", "H", "H", "H", "H", "H", "Si", "Si", "Zr", "Zr", "Zr", "Zr", "Si", "Si", "Cu", "Cu", "Zr", "Zr", "Cu", "Cu", "Cu", "Cu", "Cu", "Cu", "Si", "Si", "Zr", "Zr", "Zr", "Zr", "Si", "Si", "Cu", "Cu", "Zr", "Zr", "Cu", "Cu", "Cu", "Cu"], "cartesian_positions_angstrom": [[-1.878, -5.11, -15.012], [-0.617, -1.334, -15.007], [-4.56, -0.506, -14.479], [-5.811, -4.287, -14.468], [-3.236, -2.719, -14.01], [-1.989, 1.039, -13.998], [-6.559, -2.17, -13.125], [-5.316, 1.591, -13.128], [-2.597, -4.89, -12.713], [-1.307, -1.117, -12.69], [-3.804, -1.266, -9.835], [-3.792, -6.299, -9.833], [-1.246, -1.263, -9.824], [-6.283, 1.266, -9.836], [-3.798, 1.258, -9.827], [-6.278, -3.776, -9.838], [-3.79, -3.792, -9.838], [-6.286, -1.258, -9.824], [-4.228, -6.3, -8.83], [-4.234, -1.262, -8.829], [-0.808, -1.266, -8.822], [-4.223, -3.783, -8.836], [-5.842, -3.776, -8.832], [-5.845, 1.256, -8.832], [-4.232, 1.259, -8.821], [-5.844, -1.263, -8.821], [-3.875, -5.041, -8.018], [-6.203, 0.0, -8.018], [-3.87, 2.518, -8.014], [-1.164, -0.009, -8.012], [-1.167, -2.524, -8.014], [-3.873, -2.521, -8.02], [-3.87, -0.004, -8.015], [-6.202, -2.521, -8.012], [-2.516, 2.517, -7.207], [-5.034, -2.521, -7.034], [-5.037, 2.514, -7.033], [-5.036, 0.001, -7.035], [-2.522, -5.039, -7.209], [-2.516, -0.006, -7.205], [-2.522, -2.521, -7.209], [-5.034, 5.037, -7.032], [-5.039, -3.778, -6.18], [-2.517, -6.295, -6.28], [-2.516, -1.265, -6.28], [-5.037, 1.258, -6.181], [-2.52, 1.256, -6.282], [-5.033, 3.775, -6.179], [-5.034, -1.26, -6.18], [-2.521, -3.779, -6.283], [-6.307, 1.257, -5.341], [-3.769, -3.779, -5.339], [-1.271, -1.261, -5.339], [-1.271, 1.258, -5.339], [-6.307, -1.26, -5.339], [-3.769, 1.255, -5.338], [-3.759, 3.776, -5.339], [-3.761, -1.262, -5.339], [-1.272, -2.52, -4.452], [-3.765, -0.004, -4.452], [-3.764, -2.521, -4.452], [-1.271, -0.0, -4.453], [-6.306, -2.52, -4.454], [-6.307, -0.001, -4.452], [-3.763, -5.037, -4.451], [-3.763, 2.515, -4.453], [-2.518, -5.036, -3.561], [-2.518, -2.518, -3.561], [-2.518, 0.0, -3.561], [-5.036, -2.518, -3.561], [-5.036, 0.0, -3.561], [-5.036, 2.518, -3.561], [-2.518, -7.553, -3.561], [-5.036, -5.036, -3.561], [-2.518, -3.777, -2.67], [-2.518, -1.259, -2.67], [-2.518, 1.259, -2.67], [-5.036, -1.259, -2.67], [-5.036, 1.259, -2.67], [-5.036, 3.777, -2.67], [-2.518, -6.294, -2.67], [-5.036, -3.777, -2.67], [-6.294, -1.259, -1.78], [-6.294, 1.259, -1.78], [-1.259, -1.259, -1.78], [-3.777, -3.777, -1.78], [-3.777, -1.259, -1.78], [-3.777, 1.259, -1.78], [-6.294, -3.777, -1.78], [-1.259, 1.259, -1.78], [-6.294, 0.0, -0.89], [-1.259, -2.518, -0.89], [-1.259, 0.0, -0.89], [-3.777, -2.518, -0.89], [-3.777, 0.0, -0.89], [-3.777, 2.518, -0.89], [-6.294, -2.518, -0.89], [-3.777, -5.036, -0.89], [-5.036, -2.518, 0.0], [-5.036, 0.0, 0.0], [-5.036, 2.518, 0.0], [-2.518, -5.036, 0.0], [-2.518, -2.518, 0.0], [-2.518, 0.0, 0.0], [-5.036, -5.036, 0.0], [-2.518, -7.553, 0.0], [-5.036, -1.259, 0.89], [-5.036, 1.259, 0.89], [-5.036, 3.777, 0.89], [-2.518, -3.777, 0.89], [-2.518, -1.259, 0.89], [-2.518, 1.259, 0.89], [-5.036, -3.777, 0.89], [-2.518, -6.294, 0.89], [-3.777, -3.777, 1.78], [-3.777, -1.259, 1.78], [-3.777, 1.259, 1.78], [-6.294, -1.259, 1.78], [-6.294, 1.259, 1.78], [-1.259, -1.259, 1.78], [-1.259, 1.259, 1.78], [-6.294, -3.777, 1.78], [-3.777, -2.518, 2.67], [-3.777, 0.0, 2.67], [-3.777, 2.518, 2.67], [-6.294, 0.0, 2.67], [-1.259, -2.518, 2.67], [-1.259, 0.0, 2.67], [-3.777, -5.036, 2.67], [-6.294, -2.518, 2.67], [-2.518, -5.036, 3.561], [-2.518, -2.518, 3.561], [-2.518, 0.0, 3.561], [-5.036, -2.518, 3.561], [-5.036, 0.0, 3.561], [-5.036, 2.518, 3.561], [-2.518, -7.553, 3.561], [-5.036, -5.036, 3.561], [-5.049, 3.777, 4.454], [-5.044, 1.258, 4.448], [-5.044, -3.776, 4.447], [-2.504, -6.294, 4.455], [-2.507, -1.26, 4.455], [-5.047, -1.26, 4.453], [-2.511, -3.777, 4.447], [-2.511, 1.259, 4.448], [-3.777, -3.775, 5.289], [-3.778, 1.261, 5.291], [-6.293, -1.258, 5.397], [-1.261, -1.258, 5.396], [-3.777, 3.781, 5.294], [-3.779, -1.258, 5.296], [-1.258, 1.26, 5.389], [-1.26, -3.776, 5.39], [-6.292, -2.517, 6.318], [-3.777, -5.034, 6.14], [-3.777, 2.522, 6.14], [-3.78, -2.517, 6.141], [-3.778, 0.0, 6.141], [-1.259, -2.517, 6.318], [-1.259, 0.001, 6.318], [-6.29, 0.0, 6.318], [-2.615, -2.52, 7.129], [-2.611, -5.034, 7.129], [-4.941, 2.523, 7.135], [0.093, 0.01, 7.135], [-2.614, 0.003, 7.131], [-4.941, -2.51, 7.136], [-4.938, -5.032, 7.135], [-4.94, -0.004, 7.137], [-4.581, 1.259, 7.938], [-2.976, -1.26, 7.934], [-2.977, -3.779, 7.939], [-4.584, -1.257, 7.957], [-2.975, -6.295, 7.93], [-4.591, 3.784, 7.946], [-4.584, -3.77, 7.942], [-2.972, 1.262, 7.943], [-2.538, -3.773, 8.942], [-2.553, -1.255, 8.94], [-5.029, 1.259, 8.938], [-5.01, -1.254, 8.963], [-5.028, 3.782, 8.951], [-5.02, -3.767, 8.944], [-2.544, -6.289, 8.936], [-2.538, 1.259, 8.947], [-2.379, -1.123, 11.838], [-3.661, -4.889, 11.865], [-7.65, -2.174, 12.274], [-6.385, 1.586, 12.275], [-3.065, 1.018, 13.172], [-4.306, -2.72, 13.164], [-4.376, 3.261, 13.608], [-5.644, -0.513, 13.629], [-1.69, -1.339, 14.159], [-2.957, -5.112, 14.17], [-5.471, 1.526, 15.444], [-6.738, -2.261, 15.442], [-5.215, -4.56, 15.438], [-3.955, -0.783, 15.446], [-3.046, -3.043, 15.458], [-1.787, 0.73, 15.458], [-1.675, -1.336, 16.831], [-2.936, -5.113, 16.83], [-4.338, 3.258, 17.265], [-5.6, -0.519, 17.261], [-4.377, -2.806, 17.713], [-3.117, 0.971, 17.713], [-6.262, 1.598, 18.695], [-7.521, -2.177, 18.695], [-2.45, -1.148, 19.138], [-3.71, -4.924, 19.14], [-4.825, -0.703, 19.576], [-6.085, -4.482, 19.578], [-3.587, -2.879, 20.958], [-2.333, 0.89, 20.957], [-0.809, -1.409, 20.962], [-2.069, -5.186, 20.959], [-6.197, -2.413, 20.956], [-4.943, 1.364, 20.963], [-4.394, -12.66, -15.015], [-3.127, -8.886, -15.006], [-7.076, -8.063, -14.486], [-8.333, -11.839, -14.471], [-5.75, -10.271, -14.002], [-4.509, -6.529, -14.008], [-9.083, -9.727, -13.134], [-7.822, -5.964, -13.131], [-5.096, -12.442, -12.71], [-3.811, -8.672, -12.686], [-6.268, -8.822, -9.843], [-6.263, -13.853, -9.834], [-3.802, -8.814, -9.832], [-8.831, -6.297, -9.826], [-6.288, -6.294, -9.826], [-8.83, -11.325, -9.836], [-6.288, -11.341, -9.839], [-8.828, -8.812, -9.838], [-5.842, -13.855, -8.826], [-5.84, -8.816, -8.836], [-4.226, -8.813, -8.826], [-5.851, -11.333, -8.836], [-9.265, -11.332, -8.83], [-9.265, -6.296, -8.821], [-5.842, -6.294, -8.824], [-9.26, -8.82, -8.832], [-6.198, -12.592, -8.017], [-8.906, -7.561, -8.016], [-6.199, -5.033, -8.015], [-3.873, -7.555, -8.011], [-3.875, -10.068, -8.01], [-6.198, -10.072, -8.019], [-6.195, -7.558, -8.019], [-8.906, -10.075, -8.016], [-5.034, -5.035, -7.031], [-7.552, -10.075, -7.21], [-7.554, -5.041, -7.205], [-7.549, -7.556, -7.211], [-5.037, -12.591, -7.033], [-5.036, -7.554, -7.028], [-5.039, -10.074, -7.029], [-7.557, -2.52, -7.204], [-7.55, -11.331, -6.281], [-5.037, -13.848, -6.18], [-5.036, -8.814, -6.18], [-7.551, -6.3, -6.28], [-5.035, -6.294, -6.175], [-7.555, -3.781, -6.281], [-7.555, -8.815, -6.286], [-5.035, -11.334, -6.174], [-8.795, -6.297, -5.338], [-6.308, -11.334, -5.336], [-3.767, -8.813, -5.336], [-3.761, -6.296, -5.338], [-8.802, -8.813, -5.34], [-6.308, -6.296, -5.338], [-6.308, -3.78, -5.338], [-6.308, -8.815, -5.341], [-3.764, -10.074, -4.452], [-6.307, -7.557, -4.454], [-6.307, -10.073, -4.452], [-3.764, -7.554, -4.451], [-8.799, -10.072, -4.453], [-8.799, -7.555, -4.451], [-6.307, -12.593, -4.45], [-6.306, -5.038, -4.451], [-5.035, -12.589, -3.561], [-5.035, -10.071, -3.561], [-5.035, -7.553, -3.561], [-7.553, -10.071, -3.561], [-7.553, -7.553, -3.561], [-7.553, -5.036, -3.561], [-5.035, -15.106, -3.561], [-7.553, -12.589, -3.561], [-5.035, -11.33, -2.67], [-5.035, -8.812, -2.67], [-5.035, -6.294, -2.67], [-7.553, -8.812, -2.67], [-7.553, -6.294, -2.67], [-7.553, -3.777, -2.67], [-5.035, -13.848, -2.67], [-7.553, -11.33, -2.67], [-8.812, -8.812, -1.78], [-8.812, -6.294, -1.78], [-3.777, -8.812, -1.78], [-6.294, -11.33, -1.78], [-6.294, -8.812, -1.78], [-6.294, -6.294, -1.78], [-8.812, -11.33, -1.78], [-3.777, -6.294, -1.78], [-8.812, -7.553, -0.89], [-3.777, -10.071, -0.89], [-3.777, -7.553, -0.89], [-6.294, -10.071, -0.89], [-6.294, -7.553, -0.89], [-6.294, -5.036, -0.89], [-8.812, -10.071, -0.89], [-6.294, -12.589, -0.89], [-7.553, -10.071, 0.0], [-7.553, -7.553, 0.0], [-7.553, -5.036, 0.0], [-5.035, -12.589, 0.0], [-5.035, -10.071, 0.0], [-5.035, -7.553, 0.0], [-7.553, -12.589, 0.0], [-5.035, -15.106, 0.0], [-7.553, -8.812, 0.89], [-7.553, -6.294, 0.89], [-7.553, -3.777, 0.89], [-5.035, -11.33, 0.89], [-5.035, -8.812, 0.89], [-5.035, -6.294, 0.89], [-7.553, -11.33, 0.89], [-5.035, -13.848, 0.89], [-6.294, -11.33, 1.78], [-6.294, -8.812, 1.78], [-6.294, -6.294, 1.78], [-8.812, -8.812, 1.78], [-8.812, -6.294, 1.78], [-3.777, -8.812, 1.78], [-3.777, -6.294, 1.78], [-8.812, -11.33, 1.78], [-6.294, -10.071, 2.67], [-6.294, -7.553, 2.67], [-6.294, -5.036, 2.67], [-8.812, -7.553, 2.67], [-3.777, -10.071, 2.67], [-3.777, -7.553, 2.67], [-6.294, -12.589, 2.67], [-8.812, -10.071, 2.67], [-5.035, -12.589, 3.561], [-5.035, -10.071, 3.561], [-5.035, -7.553, 3.561], [-7.553, -10.071, 3.561], [-7.553, -7.553, 3.561], [-7.553, -5.036, 3.561], [-5.035, -15.106, 3.561], [-7.553, -12.589, 3.561], [-7.543, -3.777, 4.446], [-7.541, -6.294, 4.455], [-7.542, -11.33, 4.454], [-5.043, -13.847, 4.447], [-5.046, -8.812, 4.446], [-7.547, -8.812, 4.448], [-5.048, -11.331, 4.452], [-5.046, -6.294, 4.453], [-6.294, -11.327, 5.395], [-6.293, -6.292, 5.395], [-8.813, -8.81, 5.289], [-3.776, -8.811, 5.287], [-6.294, -3.776, 5.389], [-6.296, -8.809, 5.389], [-3.774, -6.293, 5.294], [-3.778, -11.328, 5.294], [-8.815, -10.066, 6.142], [-6.295, -12.586, 6.317], [-6.291, -5.033, 6.318], [-6.296, -10.069, 6.318], [-6.291, -7.55, 6.317], [-3.779, -10.071, 6.139], [-3.778, -7.55, 6.138], [-8.815, -7.552, 6.14], [-4.943, -10.065, 7.132], [-4.943, -12.588, 7.132], [-7.648, -5.03, 7.131], [-2.612, -7.554, 7.13], [-4.94, -7.554, 7.133], [-7.65, -10.07, 7.131], [-7.65, -12.586, 7.131], [-7.648, -7.551, 7.128], [-8.015, -6.29, 7.93], [-4.587, -8.81, 7.947], [-4.583, -11.326, 7.936], [-8.012, -8.81, 7.93], [-4.58, -13.842, 7.944], [-8.013, -3.772, 7.944], [-8.012, -11.329, 7.944], [-4.584, -6.294, 7.946], [-5.018, -11.318, 8.94], [-5.022, -8.808, 8.95], [-7.577, -6.29, 8.934], [-7.564, -8.813, 8.928], [-7.576, -3.765, 8.948], [-7.576, -11.34, 8.944], [-5.025, -13.836, 8.946], [-5.01, -6.294, 8.951], [-4.906, -8.674, 11.841], [-6.194, -12.447, 11.864], [-10.164, -9.729, 12.268], [-8.916, -5.963, 12.269], [-5.58, -6.524, 13.164], [-6.827, -10.281, 13.17], [-6.898, -4.29, 13.608], [-8.161, -8.064, 13.618], [-4.214, -8.892, 14.16], [-5.475, -12.668, 14.165], [-7.99, -6.029, 15.44], [-9.252, -9.813, 15.438], [-7.732, -12.115, 15.44], [-6.474, -8.336, 15.441], [-5.564, -10.598, 15.459], [-4.309, -6.822, 15.455], [-4.193, -8.889, 16.829], [-5.453, -12.667, 16.829], [-6.858, -4.296, 17.264], [-8.117, -8.072, 17.259], [-6.894, -10.359, 17.712], [-5.635, -6.582, 17.712], [-8.78, -5.956, 18.692], [-10.038, -9.73, 18.695], [-4.967, -8.7, 19.136], [-6.228, -12.477, 19.139], [-7.343, -8.257, 19.574], [-8.602, -12.034, 19.579], [-6.103, -10.431, 20.956], [-4.849, -6.663, 20.96], [-3.326, -8.964, 20.96], [-4.585, -12.74, 20.956], [-8.714, -9.964, 20.958], [-7.458, -6.191, 20.957]]}, "structure_relaxed_in_r2scan": {"lattice_angstrom": [[-5.035, 5.035, 0.0], [-5.035, -15.106, 0.0], [0.816, -4.39, 37.225]], "species": ["Cu", "Cu", "Si", "Si", "Zr", "Zr", "Zr", "Zr", "Si", "Si", "H", "H", "H", "H", "H", "H", "H", "H", "C", "C", "C", "C", "C", "C", "C", "C", "C", "C", "C", "C", "C", "C", "C", "C", "C", "C", "C", "C", "C", "C", "C", "C", "C", "C", "C", "C", "C", "C", "C", "C", "C", "C", "C", "C", "C", "C", "C", "C", "C", "C", "C", "C", "C", "C", "C", "C", "C", "C", "C", "C", "C", "C", "C", "C", "C", "C", "C", "C", "C", "C", "C", "C", "C", "C", "C", "C", "C", "C", "C", "C", "C", "C", "C", "C", "C", "C", "C", "C", "C", "C", "C", "C", "C", "C", "C", "C", "C", "C", "C", "C", "C", "C", "C", "C", "C", "C", "C", "C", "C", "C", "C", "C", "C", "C", "C", "C", "C", "C", "C", "C", "C", "C", "C", "C", "C", "C", "C", "C", "C", "C", "C", "C", "C", "C", "C", "C", "C", "C", "C", "C", "C", "C", "C", "C", "C", "C", "C", "C", "C", "C", "C", "C", "C", "C", "C", "C", "C", "C", "C", "C", "C", "C", "C", "C", "C", "C", "C", "C", "H", "H", "H", "H", "H", "H", "H", "H", "Si", "Si", "Zr", "Zr", "Zr", "Zr", "Si", "Si", "Cu", "Cu", "Zr", "Zr", "Cu", "Cu", "Cu", "Cu", "Cu", "Cu", "Si", "Si", "Zr", "Zr", "Zr", "Zr", "Si", "Si", "Cu", "Cu", "Zr", "Zr", "Cu", "Cu", "Cu", "Cu", "Cu", "Cu", "Si", "Si", "Zr", "Zr", "Zr", "Zr", "Si", "Si", "H", "H", "H", "H", "H", "H", "H", "H", "C", "C", "C", "C", "C", "C", "C", "C", "C", "C", "C", "C", "C", "C", "C", "C", "C", "C", "C", "C", "C", "C", "C", "C", "C", "C", "C", "C", "C", "C", "C", "C", "C", "C", "C", "C", "C", "C", "C", "C", "C", "C", "C", "C", "C", "C", "C", "C", "C", "C", "C", "C", "C", "C", "C", "C", "C", "C", "C", "C", "C", "C", "C", "C", "C", "C", "C", "C", "C", "C", "C", "C", "C", "C", "C", "C", "C", "C", "C", "C", "C", "C", "C", "C", "C", "C", "C", "C", "C", "C", "C", "C", "C", "C", "C", "C", "C", "C", "C", "C", "C", "C", "C", "C", "C", "C", "C", "C", "C", "C", "C", "C", "C", "C", "C", "C", "C", "C", "C", "C", "C", "C", "C", "C", "C", "C", "C", "C", "C", "C", "C", "C", "C", "C", "C", "C", "C", "C", "C", "C", "C", "C", "C", "C", "C", "C", "C", "C", "C", "C", "C", "C", "C", "C", "C", "C", "C", "C", "C", "C", "H", "H", "H", "H", "H", "H", "H", "H", "Si", "Si", "Zr", "Zr", "Zr", "Zr", "Si", "Si", "Cu", "Cu", "Zr", "Zr", "Cu", "Cu", "Cu", "Cu", "Cu", "Cu", "Si", "Si", "Zr", "Zr", "Zr", "Zr", "Si", "Si", "Cu", "Cu", "Zr", "Zr", "Cu", "Cu", "Cu", "Cu"], "cartesian_positions_angstrom": [[-1.881, -5.124, -14.99], [-0.622, -1.35, -14.995], [-4.609, -0.523, -14.409], [-5.867, -4.3, -14.407], [-3.211, -2.72, -14.0], [-1.958, 1.052, -14.006], [-6.553, -2.175, -13.043], [-5.298, 1.594, -13.037], [-2.568, -4.874, -12.682], [-1.304, -1.097, -12.691], [-3.794, -1.266, -9.837], [-3.801, -6.296, -9.84], [-1.241, -1.264, -9.831], [-6.289, 1.257, -9.837], [-3.787, 1.254, -9.831], [-6.285, -3.779, -9.843], [-3.8, -3.785, -9.84], [-6.284, -1.252, -9.838], [-4.224, -6.297, -8.832], [-4.223, -1.263, -8.83], [-0.816, -1.264, -8.824], [-4.228, -3.781, -8.834], [-5.852, -3.777, -8.834], [-5.849, 1.259, -8.832], [-4.225, 1.255, -8.824], [-5.847, -1.26, -8.831], [-3.866, -5.038, -8.024], [-6.208, -0.001, -8.024], [-3.866, 2.517, -8.021], [-1.167, -0.004, -8.017], [-1.171, -2.522, -8.017], [-3.865, -2.524, -8.024], [-3.865, -0.006, -8.017], [-6.206, -2.519, -8.023], [-2.519, 2.518, -7.209], [-5.034, -2.517, -7.034], [-5.036, 2.518, -7.029], [-5.039, 0.003, -7.031], [-2.519, -5.035, -7.212], [-2.515, -0.005, -7.207], [-2.52, -2.52, -7.21], [-5.035, 5.037, -7.028], [-5.037, -3.776, -6.182], [-2.519, -6.291, -6.282], [-2.519, -1.264, -6.281], [-5.038, 1.261, -6.178], [-2.52, 1.257, -6.285], [-5.035, 3.778, -6.178], [-5.038, -1.259, -6.182], [-2.52, -3.778, -6.284], [-6.31, 1.26, -5.339], [-3.766, -3.778, -5.341], [-1.271, -1.259, -5.339], [-1.272, 1.261, -5.342], [-6.307, -1.256, -5.339], [-3.766, 1.26, -5.338], [-3.763, 3.781, -5.34], [-3.768, -1.262, -5.34], [-1.273, -2.517, -4.45], [-3.763, -0.002, -4.453], [-3.763, -2.52, -4.451], [-1.273, 0.002, -4.452], [-6.308, -2.518, -4.453], [-6.308, 0.002, -4.45], [-3.762, -5.036, -4.451], [-3.763, 2.522, -4.452], [-2.518, -5.036, -3.561], [-2.518, -2.518, -3.561], [-2.518, 0.0, -3.561], [-5.036, -2.518, -3.561], [-5.036, 0.0, -3.561], [-5.036, 2.518, -3.561], [-2.518, -7.553, -3.561], [-5.036, -5.036, -3.561], [-2.518, -3.777, -2.67], [-2.518, -1.259, -2.67], [-2.518, 1.259, -2.67], [-5.036, -1.259, -2.67], [-5.036, 1.259, -2.67], [-5.036, 3.777, -2.67], [-2.518, -6.294, -2.67], [-5.036, -3.777, -2.67], [-6.294, -1.259, -1.78], [-6.294, 1.259, -1.78], [-1.259, -1.259, -1.78], [-3.777, -3.777, -1.78], [-3.777, -1.259, -1.78], [-3.777, 1.259, -1.78], [-6.294, -3.777, -1.78], [-1.259, 1.259, -1.78], [-6.294, 0.0, -0.89], [-1.259, -2.518, -0.89], [-1.259, 0.0, -0.89], [-3.777, -2.518, -0.89], [-3.777, 0.0, -0.89], [-3.777, 2.518, -0.89], [-6.294, -2.518, -0.89], [-3.777, -5.036, -0.89], [-5.036, -2.518, 0.0], [-5.036, 0.0, 0.0], [-5.036, 2.518, 0.0], [-2.518, -5.036, 0.0], [-2.518, -2.518, 0.0], [-2.518, 0.0, 0.0], [-5.036, -5.036, 0.0], [-2.518, -7.553, 0.0], [-5.036, -1.259, 0.89], [-5.036, 1.259, 0.89], [-5.036, 3.777, 0.89], [-2.518, -3.777, 0.89], [-2.518, -1.259, 0.89], [-2.518, 1.259, 0.89], [-5.036, -3.777, 0.89], [-2.518, -6.294, 0.89], [-3.777, -3.777, 1.78], [-3.777, -1.259, 1.78], [-3.777, 1.259, 1.78], [-6.294, -1.259, 1.78], [-6.294, 1.259, 1.78], [-1.259, -1.259, 1.78], [-1.259, 1.259, 1.78], [-6.294, -3.777, 1.78], [-3.777, -2.518, 2.67], [-3.777, 0.0, 2.67], [-3.777, 2.518, 2.67], [-6.294, 0.0, 2.67], [-1.259, -2.518, 2.67], [-1.259, 0.0, 2.67], [-3.777, -5.036, 2.67], [-6.294, -2.518, 2.67], [-2.518, -5.036, 3.561], [-2.518, -2.518, 3.561], [-2.518, 0.0, 3.561], [-5.036, -2.518, 3.561], [-5.036, 0.0, 3.561], [-5.036, 2.518, 3.561], [-2.518, -7.553, 3.561], [-5.036, -5.036, 3.561], [-5.042, 3.777, 4.451], [-5.045, 1.259, 4.449], [-5.047, -3.777, 4.451], [-2.512, -6.294, 4.452], [-2.509, -1.259, 4.452], [-5.044, -1.259, 4.452], [-2.508, -3.777, 4.452], [-2.508, 1.258, 4.45], [-3.778, -3.778, 5.291], [-3.777, 1.26, 5.289], [-6.296, -1.259, 5.392], [-1.257, -1.259, 5.39], [-3.776, 3.777, 5.294], [-3.777, -1.259, 5.293], [-1.259, 1.257, 5.394], [-1.257, -3.772, 5.393], [-6.298, -2.516, 6.324], [-3.779, -5.036, 6.141], [-3.784, 2.517, 6.141], [-3.776, -2.519, 6.141], [-3.774, 0.002, 6.138], [-1.264, -2.515, 6.322], [-1.262, -0.003, 6.321], [-6.296, 0.002, 6.319], [-2.61, -2.521, 7.134], [-2.609, -5.036, 7.132], [-4.951, 2.518, 7.135], [0.088, 0.001, 7.134], [-2.61, -0.005, 7.133], [-4.946, -2.519, 7.131], [-4.948, -5.034, 7.131], [-4.944, 0.002, 7.128], [-4.588, 1.26, 7.942], [-2.969, -1.263, 7.943], [-2.964, -3.779, 7.946], [-4.592, -1.258, 7.941], [-2.967, -6.294, 7.943], [-4.589, 3.777, 7.943], [-4.585, -3.776, 7.941], [-2.965, 1.254, 7.946], [-2.544, -3.777, 8.958], [-2.544, -1.263, 8.95], [-5.015, 1.261, 8.953], [-5.009, -1.258, 8.953], [-5.023, 3.774, 8.951], [-5.004, -3.778, 8.951], [-2.54, -6.289, 8.954], [-2.542, 1.25, 8.954], [-2.374, -1.08, 11.839], [-3.643, -4.857, 11.845], [-7.626, -2.159, 12.204], [-6.374, 1.614, 12.202], [-3.029, 1.07, 13.157], [-4.282, -2.704, 13.164], [-4.423, 3.27, 13.563], [-5.681, -0.507, 13.566], [-1.694, -1.331, 14.149], [-2.953, -5.109, 14.151], [-5.488, 1.509, 15.441], [-6.748, -2.271, 15.441], [-5.241, -4.569, 15.411], [-3.982, -0.791, 15.41], [-3.047, -3.039, 15.452], [-1.791, 0.738, 15.447], [-1.665, -1.331, 16.816], [-2.926, -5.109, 16.816], [-4.338, 3.252, 17.261], [-5.597, -0.524, 17.26], [-4.363, -2.81, 17.679], [-3.103, 0.967, 17.679], [-6.251, 1.596, 18.703], [-7.51, -2.18, 18.703], [-2.451, -1.154, 19.12], [-3.709, -4.93, 19.122], [-4.814, -0.703, 19.566], [-6.072, -4.479, 19.567], [-3.601, -2.898, 20.942], [-2.344, 0.876, 20.941], [-0.835, -1.42, 20.972], [-2.095, -5.197, 20.972], [-6.197, -2.41, 20.934], [-4.938, 1.367, 20.933], [-4.4, -12.677, -14.996], [-3.137, -8.9, -14.994], [-7.128, -8.076, -14.414], [-8.388, -11.853, -14.405], [-5.728, -10.267, -14.003], [-4.474, -6.501, -14.002], [-9.075, -9.725, -13.047], [-7.819, -5.958, -13.048], [-5.088, -12.424, -12.692], [-3.818, -8.65, -12.686], [-6.26, -8.812, -9.842], [-6.264, -13.853, -9.836], [-3.795, -8.817, -9.835], [-8.838, -6.295, -9.848], [-6.272, -6.297, -9.843], [-8.839, -11.333, -9.84], [-6.261, -11.333, -9.833], [-8.828, -8.805, -9.839], [-5.842, -13.852, -8.828], [-5.84, -8.813, -8.831], [-4.22, -8.815, -8.828], [-5.845, -11.331, -8.821], [-9.265, -11.33, -8.828], [-9.259, -6.295, -8.835], [-5.846, -6.295, -8.831], [-9.255, -8.812, -8.828], [-6.204, -12.594, -8.017], [-8.9, -7.55, -8.021], [-6.204, -5.037, -8.022], [-3.869, -7.555, -8.018], [-3.865, -10.075, -8.021], [-6.204, -10.068, -8.018], [-6.205, -7.555, -8.025], [-8.902, -10.073, -8.021], [-5.033, -5.034, -7.032], [-7.554, -10.069, -7.211], [-7.553, -5.036, -7.212], [-7.551, -7.551, -7.215], [-5.033, -12.588, -7.028], [-5.039, -7.554, -7.03], [-5.033, -10.07, -7.031], [-7.554, -2.514, -7.21], [-7.553, -11.328, -6.285], [-5.033, -13.846, -6.177], [-5.037, -8.813, -6.178], [-7.551, -6.295, -6.285], [-5.038, -6.294, -6.183], [-7.554, -3.776, -6.287], [-7.552, -8.808, -6.288], [-5.035, -11.328, -6.179], [-8.798, -6.292, -5.342], [-6.307, -11.326, -5.34], [-3.764, -8.809, -5.341], [-3.768, -6.293, -5.342], [-8.796, -8.809, -5.341], [-6.307, -6.296, -5.34], [-6.308, -3.778, -5.341], [-6.31, -8.809, -5.341], [-3.763, -10.069, -4.452], [-6.308, -7.553, -4.45], [-6.308, -10.067, -4.451], [-3.763, -7.55, -4.451], [-8.798, -10.067, -4.45], [-8.798, -7.55, -4.452], [-6.308, -12.586, -4.452], [-6.308, -5.036, -4.452], [-5.035, -12.589, -3.561], [-5.035, -10.071, -3.561], [-5.035, -7.553, -3.561], [-7.553, -10.071, -3.561], [-7.553, -7.553, -3.561], [-7.553, -5.036, -3.561], [-5.035, -15.106, -3.561], [-7.553, -12.589, -3.561], [-5.035, -11.33, -2.67], [-5.035, -8.812, -2.67], [-5.035, -6.294, -2.67], [-7.553, -8.812, -2.67], [-7.553, -6.294, -2.67], [-7.553, -3.777, -2.67], [-5.035, -13.848, -2.67], [-7.553, -11.33, -2.67], [-8.812, -8.812, -1.78], [-8.812, -6.294, -1.78], [-3.777, -8.812, -1.78], [-6.294, -11.33, -1.78], [-6.294, -8.812, -1.78], [-6.294, -6.294, -1.78], [-8.812, -11.33, -1.78], [-3.777, -6.294, -1.78], [-8.812, -7.553, -0.89], [-3.777, -10.071, -0.89], [-3.777, -7.553, -0.89], [-6.294, -10.071, -0.89], [-6.294, -7.553, -0.89], [-6.294, -5.036, -0.89], [-8.812, -10.071, -0.89], [-6.294, -12.589, -0.89], [-7.553, -10.071, 0.0], [-7.553, -7.553, 0.0], [-7.553, -5.036, 0.0], [-5.035, -12.589, 0.0], [-5.035, -10.071, 0.0], [-5.035, -7.553, 0.0], [-7.553, -12.589, 0.0], [-5.035, -15.106, 0.0], [-7.553, -8.812, 0.89], [-7.553, -6.294, 0.89], [-7.553, -3.777, 0.89], [-5.035, -11.33, 0.89], [-5.035, -8.812, 0.89], [-5.035, -6.294, 0.89], [-7.553, -11.33, 0.89], [-5.035, -13.848, 0.89], [-6.294, -11.33, 1.78], [-6.294, -8.812, 1.78], [-6.294, -6.294, 1.78], [-8.812, -8.812, 1.78], [-8.812, -6.294, 1.78], [-3.777, -8.812, 1.78], [-3.777, -6.294, 1.78], [-8.812, -11.33, 1.78], [-6.294, -10.071, 2.67], [-6.294, -7.553, 2.67], [-6.294, -5.036, 2.67], [-8.812, -7.553, 2.67], [-3.777, -10.071, 2.67], [-3.777, -7.553, 2.67], [-6.294, -12.589, 2.67], [-8.812, -10.071, 2.67], [-5.035, -12.589, 3.561], [-5.035, -10.071, 3.561], [-5.035, -7.553, 3.561], [-7.553, -10.071, 3.561], [-7.553, -7.553, 3.561], [-7.553, -5.036, 3.561], [-5.035, -15.106, 3.561], [-7.553, -12.589, 3.561], [-7.544, -3.777, 4.451], [-7.546, -6.295, 4.451], [-7.544, -11.33, 4.452], [-5.045, -13.847, 4.451], [-5.047, -8.812, 4.451], [-7.544, -8.812, 4.451], [-5.044, -11.33, 4.451], [-5.046, -6.294, 4.45], [-6.293, -11.33, 5.394], [-6.296, -6.294, 5.392], [-8.812, -8.81, 5.293], [-3.778, -8.811, 5.291], [-6.295, -3.775, 5.396], [-6.296, -8.814, 5.396], [-3.78, -6.295, 5.292], [-3.776, -11.33, 5.294], [-8.813, -10.069, 6.142], [-6.299, -12.589, 6.322], [-6.298, -5.036, 6.321], [-6.298, -10.073, 6.323], [-6.294, -7.552, 6.321], [-3.778, -10.07, 6.14], [-3.775, -7.553, 6.141], [-8.812, -7.552, 6.145], [-4.946, -10.071, 7.129], [-4.949, -12.587, 7.132], [-7.646, -5.036, 7.134], [-2.61, -7.555, 7.139], [-4.944, -7.552, 7.13], [-7.646, -10.074, 7.136], [-7.651, -12.593, 7.131], [-7.642, -7.556, 7.135], [-7.999, -6.296, 7.944], [-4.589, -8.812, 7.937], [-4.588, -11.328, 7.94], [-8.0, -8.814, 7.946], [-4.588, -13.846, 7.94], [-8.002, -3.779, 7.948], [-7.999, -11.334, 7.947], [-4.589, -6.292, 7.941], [-5.024, -11.328, 8.945], [-5.012, -8.812, 8.945], [-7.56, -6.298, 8.951], [-7.568, -8.814, 8.952], [-7.576, -3.779, 8.959], [-7.573, -11.334, 8.954], [-5.024, -13.838, 8.947], [-5.008, -6.293, 8.951], [-4.892, -8.634, 11.845], [-6.158, -12.41, 11.838], [-10.144, -9.713, 12.198], [-8.888, -5.942, 12.195], [-5.548, -6.484, 13.16], [-6.8, -10.256, 13.16], [-6.942, -4.285, 13.564], [-8.2, -8.06, 13.565], [-4.212, -8.887, 14.151], [-5.472, -12.662, 14.147], [-8.008, -6.046, 15.441], [-9.267, -9.823, 15.44], [-7.759, -12.121, 15.41], [-6.5, -8.345, 15.411], [-5.567, -10.593, 15.449], [-4.308, -6.817, 15.449], [-4.184, -8.886, 16.816], [-5.443, -12.662, 16.816], [-6.856, -4.302, 17.262], [-8.115, -8.078, 17.261], [-6.88, -10.363, 17.679], [-5.621, -6.586, 17.679], [-8.769, -5.957, 18.703], [-10.027, -9.733, 18.704], [-4.967, -8.707, 19.121], [-6.227, -12.484, 19.122], [-7.33, -8.254, 19.565], [-8.59, -12.032, 19.566], [-6.118, -10.449, 20.94], [-4.861, -6.676, 20.942], [-3.353, -8.973, 20.973], [-4.611, -12.749, 20.971], [-8.713, -9.961, 20.933], [-7.456, -6.185, 20.934]]}}], "notes_on_the_results": {"notes": ["at hole barriers under 0.59 eV the Fermi level is inside r²SCAN's own valence band, whose holes may hold the barrier up", "the search could add or remove atoms at the chemical potentials given, as if from a reservoir, and the interface energy includes what that gained; had the two crystals been their only source, with pure elements left over, the same cells would give 2.58 J/m², or less if those elements reacted in turn"]}, "run_times": ["structure search with the learned potential PET-MAD (220 atoms): 1,518 s on 16 vCPUs (AMD EPYC).", "r²SCAN relaxation in our DFT code (220 atoms): 183 s on 16 vCPUs (AMD EPYC).", "relaxation with the learned potential PET-MAD (440 atoms): 397 s on 60 vCPUs (Intel Xeon).", "r²SCAN relaxation in our DFT code (440 atoms): 1,246 s on 60 vCPUs (Intel Xeon).", "r²SCAN single point in our DFT code (440 atoms): 587 s on 60 vCPUs (Intel Xeon)."]}